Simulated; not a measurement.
{"formula": "InAs", "space_group": "F-43m", "property": "point defect", "of": {"defect": "In vacancy"}, "method": {"name": "HSE06 supercell at one k-point, with the atoms relaxed from where r²SCAN+rVV10 left them after a search in PBEsol, and corrected for its size, with r²SCAN+rVV10's changes of energy in a larger supercell of 128 atoms", "program": "VASP 6.6.1, with our DFT code for the band gap and the permittivities, our DFT code for the step to the valence-band top, and pydefect 0.10.1 for the correction", "known_error": "This sort of defect wasn't checked systematically, but donors' levels deeper than 0.1 eV were 0.3 eV from measured ones on average, and anion vacancies' 0.5 eV; those tests had no larger supercell and no relaxation in the hybrid. Any check of this hybrid's levels against measurement, here or in the notes, used r²SCAN's step from the supercell's highest filled level to the valence-band top. None was repeated with the hybrid's own step, which is used here. That step is calculated in our DFT code, and is taken to be the same in VASP."}, "notes": ["A shallow level's depth isn't the hybrid's own, since the model takes its mass and permittivity from the study in r²SCAN."], "caution": "Some of these results are doubtful; see the notes after them.", "structure": {"cell": {"a": 6.082}, "sites": [["In", "4a", 0, 0, 0], ["As", "4c", 0.25, 0.25, 0.25]], "relaxed_in": "r²SCAN+rVV10", "starting_structure": "a measured one from the Crystallography Open Database"}, "values": {"host_band_gap_eV": 0.43, "stable_charges": [3, 1, 0], "transition_levels": [{"charges": "+3/+1", "above_valence_band_eV": 0.16, "below_conduction_band_eV": 0.27}, {"charges": "+1/0", "above_valence_band_eV": 0.43, "below_conduction_band_eV": 0.0, "kind": "shallow donor"}]}, "ground_state": {"method": "r²SCAN+rVV10", "program": "our DFT code", "energy_above_hull_meV_per_atom": 0, "magnetic_order": "none"}, "notes_on_the_results": {"notes": ["Charges from +3 to −3 were calculated, in a supercell of 54 atoms whose images lie 12.9 Å apart. There, at one mean-value k-point, away from Γ, VASP relaxed about 27 defect structures with PBEsol, and then, with r²SCAN+rVV10, the best at each charge that the defect held. A relaxation stops, often at its first step in the second functional, once it is predicted to gain under 4 meV more in the first or 8 meV in the second, and that gain is counted. One that runs out of steps may have up to 50 meV left. The size correction (after Kumagai and Oba) uses a static permittivity of 14.9, from our DFT code's perturbation theory with r²SCAN. That functional gives this crystal a direct gap of only 0.15 eV, so the permittivity is a rough one, from a coarse k-mesh that avoids the points of high symmetry.", "VASP then relaxed the perfect cell and seven of the defect's structures in HSE06, on the same lattice but without dispersion forces. The perfect cell's atoms hardly moved. The valence-band top is the perfect cell's highest level, moved by HSE06's own step from its k-point to the true top, and the gap of 0.4 eV is HSE06's by our DFT code. The step from the perfect cell's highest filled level to the valence-band top is 0.16 eV, by two HSE06 runs in our DFT code on r²SCAN+rVV10's structures: the perfect supercell at its one k-point, and the crystal's own cell on a k-mesh. Having only one k-point shifts that level, usually downwards through the exact exchange, and counting the step from it cancels that error.", "With r²SCAN+rVV10, VASP also relaxed the states that are stable or nearly so in a larger supercell, of 128 atoms whose images lie 17.2 Å apart, and corrected them likewise. That changed their energies by −0.08 eV at +3, +0.10 eV at +2, +0.16 eV at +1, +0.10 eV at 0, +0.35 eV at −1 and +0.08 eV at −2. HSE06 wasn't run in that cell, and its energies at those charges are given the same changes.", "As the Fermi level rises through the gap, the defect's charge goes from +3 to +1, then 0. (+3/+1) lies 0.16 eV above the valence-band top and 0.27 eV below the conduction-band bottom. It takes more than one electron at once (negative U), and there the charge +2 lies at most 0.16 eV higher (as +1 with a free hole). (+1/0) is shallow: no deeper state of its electron was found, and a hydrogen-like model with a calculated band mass of 0.046 free-electron masses binds it by under 0.01 eV. No negative state was found to be stable in the gap (though the crossing (+1/−2) lies only 0.22 eV inside the conduction band).", "Counting from the valence-band top, the study from r²SCAN+rVV10's energies, in the same gap, has (+1/0) shallow, under 0.01 eV from the conduction-band bottom by a hydrogen-like model.", "At a charge of +1, one As atom nearby moves 2.5 Å, into the empty site, and then has 3 As at 2.52 Å. At a charge of +3, one As atom nearby moves 2.5 Å, into the empty site, and then has 3 As at 2.50 Å.", "The defect's own relaxation in HSE06 gained 0.01 eV at +3, 0.01 eV at +2, 0.01 eV at +1, 0.02 eV at 0, 0.01 eV at −1, 0.04 eV at −2 and 0.02 eV at −3.", "Where this defect's charge is +3, an atom has left its site, or a carrier lies some way off, so the defect has no clear centre. The size correction's point charge is then put at whichever of several places, among the defect's parts, makes the correction largest. One point charge describes so extended a defect only roughly, so that energy and its levels are less sure.", "At a charge of −1 or above, the vacancy's holes can bond the anions around it in many ways. So further starting structures brought those anions together, or moved one towards the empty site. The most promising new structures, if any, were also relaxed in r²SCAN+rVV10, and count where it finds them clearly lower. A still lower one isn't ruled out. That near the valence-band top, and at so high a charge, (+3/+1) may not lie in the gap at all, given the error of the correction for the cell's size.", "At a charge of +1 and +3 it has in effect become As on In's site beside a vacancy of As. No barrier to that change was calculated, so a plain vacancy may persist, with other levels. With so narrow a gap in r²SCAN the bands are far from parabolic, so the band mass is rough, and so is a shallow level's depth. Only the nearest neighbours are listed, so longer bonds may be left out.", "The remaining notes are on the crystal's structure and ground state.", "In r²SCAN+rVV10, a gap as narrow as this crystal's is often half the real one, or less."]}, "run_times": {"this_property": ["Our DFT code, r²SCAN single point, 2 runs (2 atoms): 2 s (6×6×6 k-mesh) and 6 s (9×9×9 k-mesh) on 4 vCPUs (AMD EPYC 9R45).", "Our DFT code, r²SCAN single point with band energies, 4 runs (2 atoms, 7×7×7 k-mesh): from 3 s (bands at 2 k-points) to 5 s (bands at 4 k-points) on 4 vCPUs, summing to 16 s.", "Our DFT code, HSE06 single point with band energies, 2 runs (2 atoms, 7×7×7 k-mesh): 5 s (bands at 1 k-point) and 17 s (bands at 2 k-points) on 16 vCPUs (AMD EPYC).", "Our DFT code, r²SCAN DFPT permittivity and Born charges with their ground state (2 atoms, 5×5×5 k-mesh): 16 s on 4 vCPUs (Intel Xeon Platinum 8488C).", "Our DFT code, r²SCAN DFPT Γ-point phonons with their ground state (2 atoms, 5×5×5 k-mesh): 31 s on 4 vCPUs (Intel Xeon Platinum 8259CL).", "pydefect, finite-size charge corrections, 44 runs: 2 to 4 s each on 4 vCPUs, summing to 2.0 min.", "Our DFT code, HSE06 single point of the perfect supercell for the step to the valence-band top (54 atoms, 1 k-point): 71 s on 16 vCPUs (Intel Xeon).", "Our DFT code, HSE06 single point with band edges for the step to the valence-band top (2 atoms, 392 k-points): 26 s on 16 vCPUs (Intel Xeon).", "Its runs, timed or not, include those on the perfect crystal, and the semilocal search for the defect's structures."]}}